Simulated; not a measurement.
{"formula": "Ti2PtGa", "space_group": "P4/mmm", "property": "magnetic moments under pressure", "method": {"name": "r²SCAN, from cells of slightly less and more volume with the shape and atoms relaxed, at 0 K", "program": "dft", "known_error": "In our tests of r²SCAN on three strongly magnetic metals, the net moment's fall with pressure was within 12% of the measured one in two of them, but three times too small in YFe₂, and in 29 crystals whose d ln m/d ln V was 1 or more, another meta-GGA found no magnetic order in half, and typically differed by a factor of two in the rest."}, "notes": ["The values leave out spin–orbit coupling.", "The remaining notes are on the crystal's structure and ground state.", "r²SCAN can give a metal moments that are too large, or that the real one lacks, and can choose the wrong order."], "values": {"log_moment_slope_with_log_volume": 0.87, "hydrostatic_bulk_modulus_GPa": 159}, "structure": {"cell": {"a": 3.957, "c": 3.966}, "sites": [["Ti", "2e", 0, 0.5, 0.5], ["Pt", "1a", 0, 0, 0], ["Ga", "1c", 0.5, 0.5, 0]], "relaxed_in": "r²SCAN", "starting_structure": "a calculated one from the Alexandria database"}, "ground_state": {"method": "r²SCAN", "program": "dft", "energy_above_hull_meV_per_atom": 10, "magnetic_order": "antiferromagnetic"}, "notes_on_the_results": {"notes": ["With 2% less and more volume (steps of 0.02 in ln V), and the shape and atoms relaxed, in the same magnetic order, the pressure changes by +3.33 and −3.04 GPa, which is a bulk modulus of 159 GPa. Each 1% of volume changes a by 0.40% and c by 0.20%.", "The integral of the spin density's size, which is 0.43 μB per atom, changes by −1.72% when squeezed and by +1.74% when stretched, so d ln m/d ln V is 0.87."]}, "run_times": {"this_property": ["r²SCAN relaxation in a fixed cell, 7 runs (8 atoms, 810 k-points, spin-polarised, 1 step): 12 to 18 s each on 16 vCPUs, summing to 97 s."]}}